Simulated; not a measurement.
{"formula": "Cs2Ac2NpSe6", "space_group": "C2/m", "property": "altermagnetism and spin splitting", "method": {"name": "r²SCAN+rVV10", "program": "dft", "known_error": "Its classing of a given order agreed with a second analysis for all 137 antiferromagnets in our tests, so it is as sure as the calculated order and structure."}, "notes": ["These values belong to the calculated collinear order, which may well not be the real one, and another order would have others.", "In the calculated order, spins are opposed in half of the Np–Np pairs at 7.67 Å and in all at 7.74 Å. The real crystal's pattern can be another.", "The values leave out spin–orbit coupling.", "The remaining notes are on the crystal's structure and ground state.", "A partly filled 5f shell has several states in r²SCAN, and a calculation can end in one that is up to 0.1 eV per atom above the lowest, with another gap and another ranking of the magnetic orders.", "The moments on neptunium are the spins alone, without the orbital moment, which opposes the spin and is usually as large or larger. The real moments on neptunium, and their order, may be quite different, or they may vanish.", "r²SCAN puts the filled 5f levels of neptunium too high and the empty ones too low, so the real gap may be much wider than r²SCAN's.", "With spin–orbit coupling a gap in r²SCAN+rVV10 is usually too narrow, so it needn't be nearer the real one than the gap without.", "r²SCAN+rVV10 can choose the wrong magnetic order, or give one to a crystal that really has none."], "caution": "The crystal's structure or ground state is in some doubt; see the notes after the results.", "values": {"is_altermagnet": false, "largest_spin_moment_within_a_sphere_μB": 3.07}, "structure": {"cell": {"a": 7.744, "b": 13.252, "c": 8.821, "beta": 107.38}, "sites": [["Cs", "4g", 0, 0.1724, 0], ["Ac", "4h", 0, 0.3343, 0.5], ["Np", "2c", 0, 0, 0.5], ["Se", "4i", 0.24, 0, 0.3106], ["Se", "8j", 0.2191, 0.155, 0.6894]], "relaxed_in": "r²SCAN+rVV10", "starting_structure": "a calculated one from the Alexandria database"}, "ground_state": {"method": "r²SCAN+rVV10", "program": "dft", "energy_above_hull_meV_per_atom": 45, "magnetic_order": "antiferromagnetic"}, "notes_on_the_results": {"notes": ["It isn't an altermagnet, since a translation takes one spin's atoms to the other's, which makes the two spins' bands the same at every k-point. None of the orders that were searched is one.", "The remaining notes are on the crystal's structure and ground state.", "The ground state's band edges weren't searched for again with spin–orbit coupling, so its gap with that may be too wide."]}}